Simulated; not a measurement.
{"formula": "KMoO(PO4)Cl", "space_group": "P4/nmm", "property": "phonon spectrum", "method": {"name": "harmonic phonons by finite displacements in r²SCAN+U", "program": "Our DFT code for the forces and phonopy 4.13 for the interpolation, with our own scripts for the force constants and sums", "known_error": "In our tests of r²SCAN, 11 of 136 crystals with a measured structure had an imaginary mode, and in 7 crystals whose lowest mode was at 20i to 73i cm⁻¹, VASP's lay within 9 cm⁻¹ of it."}, "notes": ["The force constants are from frozen waves at 6 distinct wavevectors, on a superlattice that is at least 12 Å across.", "Its magnetic state has less symmetry than its space group, as has any distortion that comes with it, which can split modes, and where it makes two kinds of one named point, the softer is listed.", "The LO–TO splitting is from Born charges and ε∞ found by perturbation theory in our DFT code with PBEsol+U, on the crystal as relaxed in PBEsol+U, with a U of 4.38 eV on Mo, so the longitudinal modes and the highest frequency are less sure than the rest.", "The optical frequencies at Γ are without the shift of the longitudinal modes.", "The zone's boundary is listed only where a wave doubles the cell.", "The dispersion's lines are in the reciprocal axes of the conventional cell, and run from Γ up to the wave that doubles the primitive cell. A point with * is interpolated, which is least sure for the lowest branches, and can make a real mode imaginary. At ζ = 0 the longitudinal modes have their shift for that direction. The moments make some equivalent directions unlike. Each line is only one of those, and its indices don't say which.", "A negative frequency is an imaginary one.", "The remaining notes are on the crystal's structure and ground state.", "The gap in r²SCAN+U may be too narrow, but a U on Mo or W can also open a gap in a crystal that is really a metal.", "r²SCAN+U can choose the wrong magnetic order, or give one to a crystal that really has none.", "A U can give moments to a compound with one d electron that really has none, as it does the metal SrVO₃, and VO₂, whose ions really pair."], "caution": "Some of these results are doubtful; see the notes after them.", "structure": {"origin_choice": 2, "cell": {"a": 6.464, "c": 7.342}, "sites": [["K", "2a", 0.75, 0.25, 0], ["Mo", "2c", 0.25, 0.25, 0.4073], ["P", "2b", 0.75, 0.25, 0.5], ["O", "2c", 0.25, 0.25, 0.6332], ["O", "8i", 0.25, 0.5625, 0.3716], ["Cl", "2c", 0.25, 0.25, 0.0518]], "relaxed_in": "r²SCAN+U (U = 2.7 eV on Mo)", "starting_structure": "a calculated one from the Materials Project"}, "values": {"has_imaginary_modes": true, "most_imaginary_frequency_cm-1": -29, "most_imaginary_at": "Γ", "highest_frequency_cm-1": 1175, "optical_frequencies_at_gamma_cm-1": [-29, 59, 61, 70, 70, 77, 86, 86, 96, 98, 98, 126, 126, 130, 134, 134, 159, 183, 183, 205, 205, 213, 224, 229, 239, 253, 253, 327, 389, 396, 396, 397, 397, 492, 515, 522, 522, 538, 539, 663, 678, 991, 991, 995, 995, 1012, 1017, 1019, 1042, 1046, 1147], "highest_longitudinal_frequency_at_gamma_cm-1": 1175, "frequencies_at_zone_boundary_cm-1": {"Z": [-29, 16, 16, 37, 38, 66, 74, 74, 87, 88, 88, 101, 101, 111, 122, 122, 135, 135, 147, 158, 184, 184, 204, 205, 213, 230, 244, 253, 254, 254, 327, 389, 396, 396, 397, 397, 489, 514, 522, 522, 538, 539, 666, 688, 991, 991, 995, 995, 1016, 1019, 1029, 1047, 1047, 1174], "M": [29, 30, 82, 82, 90, 90, 90, 90, 108, 108, 117, 117, 120, 120, 134, 134, 139, 139, 143, 143, 220, 220, 224, 225, 227, 227, 250, 250, 264, 264, 387, 387, 392, 392, 440, 440, 500, 500, 517, 517, 528, 528, 685, 686, 1008, 1009, 1021, 1021, 1025, 1025, 1030, 1030, 1141, 1142], "R": [35, 35, 64, 64, 77, 77, 88, 88, 100, 100, 109, 109, 117, 117, 129, 129, 135, 135, 150, 150, 176, 176, 213, 213, 228, 228, 238, 238, 278, 278, 371, 371, 396, 396, 420, 420, 504, 504, 518, 518, 530, 530, 685, 685, 993, 993, 1018, 1018, 1026, 1026, 1038, 1038, 1127, 1127], "X": [39, 39, 48, 48, 68, 68, 90, 90, 99, 99, 113, 113, 121, 121, 130, 130, 137, 137, 148, 148, 175, 175, 209, 209, 229, 229, 238, 238, 280, 280, 371, 371, 396, 396, 420, 420, 509, 509, 519, 519, 530, 530, 681, 681, 993, 993, 1015, 1015, 1021, 1021, 1037, 1037, 1136, 1136], "A": [54, 54, 82, 82, 84, 84, 94, 94, 108, 108, 115, 115, 120, 120, 130, 130, 139, 139, 147, 147, 216, 216, 222, 222, 231, 232, 249, 250, 265, 265, 387, 387, 392, 392, 441, 441, 500, 500, 513, 513, 527, 527, 690, 690, 1008, 1008, 1024, 1024, 1031, 1031, 1031, 1032, 1130, 1131]}, "dispersion_cm-1": {"(ζ, 0, 0)": {"ζ = 0": [-29, 0, 0, 0, 59, 61, 70, 74, 77, 86, 86, 96, 98, 108, 126, 126, 130, 134, 148, 159, 183, 183, 205, 205, 213, 224, 229, 239, 253, 273, 327, 389, 396, 396, 397, 471, 492, 515, 522, 522, 538, 539, 663, 678, 991, 995, 995, 1012, 1017, 1019, 1042, 1046, 1109, 1147], "ζ = 1/4*": [12, 26, 38, 57, 68, 75, 82, 82, 92, 93, 97, 104, 110, 110, 123, 125, 136, 138, 145, 168, 179, 183, 189, 218, 223, 228, 234, 235, 249, 280, 345, 385, 396, 397, 404, 453, 498, 512, 519, 524, 531, 536, 672, 680, 991, 994, 1003, 1013, 1017, 1028, 1036, 1041, 1122, 1143], "ζ = 1/2": [39, 39, 48, 48, 68, 68, 90, 90, 99, 99, 113, 113, 121, 121, 130, 130, 137, 137, 148, 148, 175, 175, 209, 209, 229, 229, 238, 238, 280, 280, 371, 371, 396, 396, 420, 420, 509, 509, 519, 519, 530, 530, 681, 681, 993, 993, 1015, 1015, 1021, 1021, 1037, 1037, 1136, 1136]}, "(ζ, ζ, 0)": {"ζ = 0": [-29, 0, 0, 0, 59, 61, 70, 74, 77, 86, 86, 96, 98, 108, 126, 126, 130, 134, 148, 159, 183, 183, 205, 205, 213, 224, 229, 239, 253, 273, 327, 389, 396, 396, 397, 471, 492, 515, 522, 522, 538, 539, 663, 678, 991, 995, 995, 1012, 1017, 1019, 1042, 1046, 1109, 1147], "ζ = 1/4*": [12, 39, 72, 78, 83, 85, 88, 92, 100, 100, 102, 108, 110, 121, 122, 123, 123, 145, 160, 165, 165, 192, 215, 222, 224, 228, 232, 235, 251, 276, 359, 386, 391, 392, 418, 459, 502, 509, 513, 526, 527, 532, 671, 681, 994, 998, 1013, 1015, 1022, 1029, 1033, 1041, 1125, 1140], "ζ = 1/2": [29, 30, 82, 82, 90, 90, 90, 90, 108, 108, 117, 117, 120, 120, 134, 134, 139, 139, 143, 143, 220, 220, 224, 225, 227, 227, 250, 250, 264, 264, 387, 387, 392, 392, 440, 440, 500, 500, 517, 517, 528, 528, 685, 686, 1008, 1009, 1021, 1021, 1025, 1025, 1030, 1030, 1141, 1142]}, "(0, 0, ζ)": {"ζ = 0": [-29, 0, 0, 0, 59, 61, 70, 70, 77, 86, 86, 98, 98, 116, 126, 126, 130, 134, 134, 159, 183, 183, 205, 205, 213, 224, 239, 253, 253, 269, 327, 389, 396, 396, 397, 397, 492, 515, 522, 522, 538, 539, 663, 686, 991, 991, 995, 995, 1012, 1019, 1026, 1042, 1046, 1175], "ζ = 1/4*": [-29, 4, 5, 43, 51, 52, 70, 71, 82, 89, 89, 99, 99, 115, 124, 124, 135, 135, 139, 159, 183, 183, 205, 205, 213, 227, 238, 253, 253, 264, 327, 389, 396, 396, 397, 397, 491, 515, 522, 522, 538, 539, 665, 687, 991, 991, 995, 995, 1014, 1019, 1027, 1044, 1046, 1175], "ζ = 1/2": [-29, 16, 16, 37, 38, 66, 74, 74, 87, 88, 88, 101, 101, 111, 122, 122, 135, 135, 147, 158, 184, 184, 204, 205, 213, 230, 244, 253, 254, 254, 327, 389, 396, 396, 397, 397, 489, 514, 522, 522, 538, 539, 666, 688, 991, 991, 995, 995, 1016, 1019, 1029, 1047, 1047, 1174]}}, "density_of_states": {"bin_width_cm-1": 100, "percent_of_modes": [18, 23, 15, 8, 4, 10, 4, 0, 0, 3, 12, 3], "percent_imaginary": 0.1}, "mean_frequency_cm-1": null, "zero_point_energy_meV_per_atom": null, "vibrational_entropy_J_per_K_mol_atoms": null, "isochoric_heat_capacity_J_per_K_mol_atoms": null}, "ground_state": {"method": "r²SCAN+U", "program": "our DFT code", "energy_above_hull_meV_per_atom": 0, "magnetic_order": "antiferromagnetic"}, "notes_on_the_results": {"notes": ["There are imaginary modes at 2 of the 6 wavevectors that were calculated. The lowest calculated mode is 29i cm⁻¹ at Γ. It has 100% of its kinetic energy on O, and moves the atoms mostly perpendicular to c. O moves furthest. So the crystal would distort at 0 K, unless zero-point motion prevents it. Heat can make such a structure stable, which harmonic phonons can't show.", "The sums over the modes don't count as values, since they need every mode to be real. With every imaginary mode, which is 0.1% of all, taken as a real one of the same size, the sums over the zone give a mean frequency of 399 cm⁻¹, a zero-point energy of 74.1 meV per atom, and at 298 K an entropy of 23.8 and a heat capacity of 18.2 J/(K·mol of atoms). The lowest gap in the spectrum runs from 285 to 327 cm⁻¹.", "The forces are those of its calculated antiferromagnetic order at 0 K."]}, "run_times": {"this_property": ["Our DFT code, r²SCAN+U single point, 69 runs (spin-polarised): from 35 s (36 atoms, 64 k-points) to 3.3 min (72 atoms, 32 k-points) on 16 vCPUs (AMD EPYC), summing to 2.4 h.", "Our DFT code, PBEsol+U single point, 3 runs (36 atoms, spin-polarised): from 15 s (16 k-points) to 38 s (75 k-points) on 4 vCPUs, summing to 72 s.", "Our DFT code, PBEsol+U search for the lowest filling of the orbitals (36 atoms, 9 k-points, spin-polarised, light settings): 12 s on 16 vCPUs (AMD EPYC).", "Our DFT code, PBEsol+U relaxation (36 atoms, 16 k-points, spin-polarised, 5 steps): 32 s on 4 vCPUs (AMD EPYC 9R45).", "Our DFT code, PBEsol+U single point with band energies, 3 runs (36 atoms, 75 k-points, spin-polarised): from 40 s (bands at 11 k-points) to 87 s (bands at 55 k-points) on 4 vCPUs (Intel Xeon 6975P-C), summing to 3.0 min.", "Our DFT code, PBEsol+U DFPT permittivity and Born charges with their ground state (36 atoms, 3×3×3 k-mesh, 4×4×4 k-mesh for the field's response in a reduced basis, spin-polarised): 4.6 min on 16 vCPUs (AMD EPYC).", "phonopy, phonon spectrum and thermal properties from given force constants (18 atoms): 3 s on 4 vCPUs (AMD EPYC).", "phonopy, phonon density of states from given force constants (18 atoms): 2 s on 4 vCPUs (AMD EPYC).", "phonopy, phonon dispersion from given force constants (18 atoms): 2 s on 4 vCPUs (AMD EPYC).", "Together these used 40 vCPU-hours."]}}